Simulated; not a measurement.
{"formula": "Ca8Pt2Cu", "space_group": "Cm", "property": "plasma frequency and Fermi velocity", "method": {"name": "r²SCAN", "program": "The DFT code and BoltzTraP2 26.3.1", "known_error": "In our tests on 28 metals, its plasma frequencies missed the measured ones by 13% in the median and were mostly too high, most of all in the magnets Fe and FeSn, at 1.7 and 2.6 times the measured."}, "notes": ["BoltzTraP2 interpolated the bands from 1294 irreducible k-points. The sums over the Fermi surface are at 300 K, without spin–orbit coupling. The plasma frequency is Drude's, unscreened. All electrons are taken to have one mean free path λ, which isn't calculated. Correlations that make electrons heavier are left out."], "values": {"plasma_frequency_eV": 2.51, "rms_fermi_velocity_1e5_m_per_s": 3.17, "resistivity_times_mean_free_path_1e-16_ohm_m2": 26.8, "lowest_plasma_frequency_eV": 2.4, "highest_plasma_frequency_eV": 2.64, "resistivity_times_mean_free_path_along_best_axis_1e-16_ohm_m2": 24.4, "resistivity_times_mean_free_path_along_worst_axis_1e-16_ohm_m2": 30.0}, "structure": {"cell": {"a": 8.881, "b": 12.984, "c": 6.047, "beta": 105.56}, "sites": [["Ca", "2a", 0, 0, 0], ["Ca", "2a", 0.2608, 0, 0.6002], ["Ca", "4b", 0.1264, 0.2724, 0.7948], ["Ca", "4b", 0.3303, 0.3663, 0.3819], ["Ca", "4b", 0.4272, 0.1345, 0.1955], ["Pt", "4b", 0.1316, 0.1861, 0.3017], ["Cu", "2a", 0.6304, 0, 0.9644]], "relaxed_in": "r²SCAN", "starting_structure": "a calculated one from the Alexandria database"}, "ground_state": {"method": "r²SCAN", "program": "dft", "energy_above_hull_meV_per_atom": 86, "magnetic_order": "none"}, "notes_on_the_results": {"notes": ["The plasma frequency is 2.64 eV at 4° from the normal to the bc plane, 2.49 at 4° from c and 2.40 along b, with a root mean square of 2.51. On their own k-mesh, these sums have 0.74 states per eV and atom at the Fermi level.", "The resistivity times λ is 24.4 × 10⁻¹⁶ Ω m² at 4° from the normal to the bc plane, 26.6 at 4° from c and 30.0 along b, with a harmonic mean of 26.8."]}, "run_times": {"this_property": ["r²SCAN single point with band energies, 7 runs (11 atoms, 150 k-points): from 32 s (bands at 320 k-points) to 2.0 min (bands at 1,294 k-points) on 16 vCPUs, summing to 8.3 min.", "BoltzTraP2, band interpolation and Boltzmann transport, 4 runs (11 atoms, 6 bands): from 2 s (191 irreducible k-points) to 9 s (1,294 irreducible k-points) on 4 vCPUs (AMD EPYC), summing to 16 s.", "Together these used 2.2 vCPU-hours."]}}